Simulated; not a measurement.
{"formula": "Y2GaSi3", "space_group": "Imm2", "property": "electric field gradients and quadrupole couplings", "method": {"name": "r²SCAN", "program": "dft", "known_error": "In our tests on 74 crystals, 83 quadrupole couplings of various elements lay typically 10% from the measured ones, and within 25% four times in five, though small ones can be far off."}, "notes": ["The gradients are for atoms at rest. Vzz is the tensor's principal value of largest size. A coupling is the size of eQVzz/h, for the isotope's tabulated quadrupole moment Q (Stone, IAEA, INDC(NDS)-0833, 2021). A site's number counts its element's sites in the structure's order."], "caution": "Some of these results are doubtful; see the notes after them.", "values": {"sites": {"Y1": {"Vzz_1e21_V_per_m2": -2.04, "asymmetry": 0.96}, "Y2": {"Vzz_1e21_V_per_m2": 2.04, "asymmetry": 0.05}, "Ga": {"Vzz_1e21_V_per_m2": 0.66, "asymmetry": 0.91, "Vzz_axis": "along a", "isotope": "69Ga", "quadrupole_coupling_size_MHz": 2.73, "highest_NQR_line_MHz": 1.54}, "Si1": {"Vzz_1e21_V_per_m2": 2.35, "asymmetry": 0.85}, "Si2": {"Vzz_1e21_V_per_m2": -2.17, "asymmetry": 0.85}, "Si3": {"Vzz_1e21_V_per_m2": -1.55, "asymmetry": 0.09}}}, "structure": {"cell": {"a": 4.067, "b": 4.176, "c": 13.783}, "sites": [["Y", "2a", 0, 0, 0], ["Y", "2b", 0, 0.5, 0.2406], ["Ga", "2a", 0, 0, 0.4122], ["Si", "2a", 0, 0, 0.5822], ["Si", "2b", 0, 0.5, 0.6587], ["Si", "2b", 0, 0.5, 0.8254]], "relaxed_in": "r²SCAN", "starting_structure": "a calculated one from the Alexandria database"}, "ground_state": {"method": "r²SCAN", "program": "dft", "energy_above_hull_meV_per_atom": 42, "magnetic_order": "none"}, "notes_on_the_results": {"notes": ["At Ga, a coarser mesh of k-points changes the gradient by 7%.", "By Löwdin's projections, Ga's p orbital along the axis of Vzz holds 0.78 electrons, and the two across it 0.86 each on average. These counts move charge from anions to cations, so they compare only between sites with like neighbours, and to about 0.03 electron. In our tests an imbalance of under 0.2 electron followed the gradient poorly.", "At Y1, Y2, Si1, Si2 and Si3, a coarser mesh of k-points may change the gradient by up to a quarter, or by 0.04 × 10²¹ V/m² where it is small.", "Where the asymmetry is near 1, Vzz's sign and axis say little."]}, "run_times": {"this_property": ["r²SCAN single point with electric field gradients, 2 runs (6 atoms): 12 s (1,728 k-points) and 16 s (3,200 k-points) on 16 vCPUs (AMD EPYC).", "r²SCAN single point (6 atoms, 768 k-points): 23 s on 4 vCPUs (AMD EPYC).", "Together these used 9.0 vCPU-minutes."]}}